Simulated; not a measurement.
{"formula": "BaSO4", "space_group": "Pnma", "property": "point defect", "of": {"defect": "K on Ba's site"}, "method": {"name": "HSE06 supercell at one k-point, with the atoms held where r²SCAN left them after a search in PBEsol, and corrected for its size", "program": "VASP 6.6.1, with our DFT code for the band gap and the permittivities, and pydefect 0.10.1 for the correction", "known_error": "Only two deep acceptors' levels were checked, which were 0.06 and 0.13 eV deeper than measured; it binds localised holes less deeply than our study in r²SCAN, by up to 2 eV in the widest gaps."}, "notes": ["Charges from +1 to −1 were calculated, in a supercell of 96 atoms whose images lie 11.4 Å apart. There, at one mean-value k-point, away from Γ, VASP relaxed eight defect structures with PBEsol, and then, with r²SCAN, the best at each charge that the defect held. A relaxation stops, often at its first step in the second functional, once it is predicted to gain under 4 meV more in the first or 8 meV in the second, and that gain is counted. One that runs out of steps may have up to 50 meV left. The size correction (after Kumagai and Oba) uses a static permittivity of 8.5 to 16.0 by axis.", "Only the nearest neighbours are listed, so longer bonds may be left out.", "The remaining notes are on the crystal's structure and ground state.", "The gap in r²SCAN is typically 20 to 30% too narrow, by our tests."], "caution": "Some of these results are doubtful; see the notes after them.", "values": {"host_band_gap_eV": 8.12, "stable_charges": [0, -1], "further_charges_may_be_stable": true, "transition_levels": [{"charges": "0/-1", "above_valence_band_eV": null, "below_conduction_band_eV": null}]}, "structure": {"cell": {"a": 8.905, "b": 5.454, "c": 7.177}, "sites": [["Ba", "4c", 0.1845, 0.25, 0.1578], ["S", "4c", 0.0635, 0.25, 0.6906], ["O", "4c", 0.1851, 0.25, 0.5502], ["O", "4c", 0.4135, 0.25, 0.8941], ["O", "8d", 0.0807, 0.0291, 0.8115]], "relaxed_in": "r²SCAN", "starting_structure": "a measured one from the Crystallography Open Database"}, "ground_state": {"method": "r²SCAN", "program": "our DFT code", "energy_above_hull_meV_per_atom": 0, "magnetic_order": "none"}, "notes_on_the_results": {"notes": ["VASP then ran HSE06 on two of the defect's structures and on the perfect cell, with the atoms held. Those are the states that were stable in r²SCAN or might become so, and the hybrid hasn't tested any other charge. The valence-band top is the perfect cell's highest level, moved by r²SCAN's step from its k-point to the true top, and the gap of 8.1 eV is HSE06's by our DFT code.", "As the Fermi level rises through the gap, the defect's charge goes from 0 to −1. (0/−1) isn't settled: at a charge of 0, the study in r²SCAN, with self-interaction taken out, traps its hole, and the hybrid binds it less than that study does, and by under 0.6 eV if at all, on a structure from that study. It isn't known whether the defect can turn positive.", "Counting from the valence-band top, the study from r²SCAN's energies, in the same gap, has (0/−1) at 1.54 eV. That study's energy at a charge of 0 isn't plain r²SCAN's, whose self-interaction tends to spread a carrier. The trapped hole's energy is taken from its orbital, as calculated in the same structure without that carrier.", "At a charge of −1, it has 12 O at 2.83 to 3.39 Å, where Ba had 12 O at 2.78 to 3.33 Å.", "With self-interaction taken out, the study in r²SCAN traps a hole 1.54 eV from the valence-band top, at a charge of 0. Methods can differ by half an eV or more on such a carrier, even on one structure.", "These further numbers aren't settled. A state at a charge of 0 isn't counted, since a carrier is bound less than in r²SCAN with its self-interaction taken out. If it is counted, then by HSE06's own states, at 0 and −1, (0/−1) lies 0.53 eV above the valence-band top.", "No starting structure put a second hole into the first one's distortion, so a state with two may lie lower than any here, which would deepen its level or add one.", "HSE06 often makes so wide a gap too narrow, by a few tenths of an eV or, in the widest, by over 2 eV, so levels may lie further from one edge or both than is given, and one just inside the true gap may be missed.", "The remaining notes are on the crystal's structure and ground state.", "Learned potentials relaxed some other structures of this formula and put them higher, and DFT didn't calculate them, so one may still be lower."]}, "run_times": {"this_property": ["Our DFT code, r²SCAN single point (24 atoms, 36 k-points): 12 s on 4 vCPUs (AMD EPYC).", "Our DFT code, HSE06 single point with band energies (24 atoms, 16 k-points, bands at 2 k-points): 74 s on 16 vCPUs (AMD EPYC).", "Our DFT code, r²SCAN single point with band energies (24 atoms, 64 k-points, bands at 4 k-points): 21 s on 4 vCPUs (AMD EPYC).", "Our DFT code, r²SCAN DFPT Γ-point phonons, permittivity and Born charges with their ground state (24 atoms, 36 k-points, further k-points of its own for the field's response): 50 s on 16 vCPUs (AMD EPYC).", "pydefect, finite-size charge corrections, 17 runs: 2 to 3 s each on 4 vCPUs, summing to 36 s.", "Its runs, timed or not, include those on the perfect crystal, and the semilocal search for the defect's structures."]}}